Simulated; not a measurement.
{"material": "amorphous SiO₂/largely crystalline HfO₂ with an oxide layer of 75% B and 25% Hg", "family": "dipole layers between amorphous silica and largely crystalline hafnia", "design": {"dopant": "Hg", "codopant": "B", "share": 75}, "added_cations_1e14_per_cm2": {"B": 5.44, "Hg": 1.81}, "method": "Learned potentials made this structure. NEP89 quenched the two films, and PET-MAD relaxed them, and then, with every mass set to 25 u, melted the middle of the stack at 5000 K, held it at 3200 K for 4.5 ps, cooled it to 1400 K in 9 ps and then to 100 K, and relaxed it. r²SCAN at 500 eV (PAW, Γ point, dipole correction) then relaxed it for up to 12 steps, towards 0.12 eV/Å. Atoms tagged 0 stayed where the potentials put them, and those tagged 2 moved as one body. The undoped stacks' and crystalline oxides' values were calculated beforehand in the DFT code, with the same PAW files. A threshold shift is the vacuum step of a blank, which is the same stack with a layer of HfO₂, less this stack's.", "check_against_measurements": "This method missed its check: for six elements, differences between mean shifts were 0.32 V off, where 0.25 was allowed and predicting no change gives 0.44. That supports a large change's direction, and not its size. The other quantities are unchecked. No measured shift was compared for B. No measured shift was compared for Hg.", "limits": "There is no silicon channel, gate metal or fixed charge, and the layer was put at the interface by hand. The potentials have no explicit long-range electrostatics. PET-MAD's energies favour large dipoles more than r²SCAN's do, so it probably exaggerates differences between layers. The slab's free faces can set its gap. The melt's height is fixed by an assumed volume for each oxide, which the added thickness mostly repeats.", "note": "This is one small glass. Its step scatters from glass to glass by 0.6 to 1.2 V, depending on the layer, so only the mean of many is a prediction. A state's shares are as the DFT code divides it among the atoms, and another division would give other shares.", "zero_of_the_shifts": "The blank only adds HfO₂ to HfO₂, which should shift nothing, yet its vacuum step lies 0.26 ± 0.05 V from that of the stack with no layer, for an unknown cause. So the zero of these shifts is unsure by about that much, and those from the blank were mostly more negative than the measured ones.", "threshold_shift_of_all_cells_V": {"mean": -0.563, "standard_error": 0.1, "cells": 96, "mean_from_the_stack_with_no_layer": -0.303}, "left_out_of_the_mean_because": "the gap was under 0.2 eV", "r2SCAN": {"vacuum_step_hafnia_less_silica_eV": 0.097, "slab_gap_eV": 0.071, "highest_filled_state_shares": {"O": 0.95, "Si": 0.0, "Hf": 0.04, "B": 0.0, "Hg": 0.0}, "lowest_empty_state_shares": {"O": 0.47, "Si": 0.02, "Hf": 0.02, "B": 0.0, "Hg": 0.5}, "threshold_shift_V": -1.955, "largest_force_left_eV_per_angstrom": 1.703, "dopants": {"B": {"effective_coordination_number": 3.11, "oxygen_bond_angstrom": 1.391, "share_of_its_oxygens_on_Si": 0.31, "share_of_its_oxygens_on_Hf": 0.5}, "Hg": {"effective_coordination_number": 1.5, "oxygen_bond_angstrom": 1.996, "share_of_its_oxygens_on_Si": 0.67, "share_of_its_oxygens_on_Hf": 0.67}}, "Si_O_Si_bridges": 42, "oxygens_on_one_Si": 12, "O_O_bonds": 0}, "structure_from_the_learned_potentials": {"cell_angstrom": [10.5, 10.5, 29.0], "elements": "O O Si O Si O O O O O Si Si O O O O O O O Si O O Si O O O O O Si O O O O Si O Si O Si O O Si O O O Si O O O Si O Si Si Si Si Si O O O O O O O O O Si Si Si Si O Si O Si Hf O O O Hf Hf O O O O O O Hf Hf O O O O O O O O O O O O O O O Hf Hf O O Hf Hf O O Hf Hf O O O Hf O O Hf Hf Hf O Hf O O O O O Hf O O Hf Hf O Hf O O O O Hf Hf O O Hf Hf O O B Hg O B O B O O B B O O B O Hg O O", "tags": "0001001101111000001110110011010100000101011001001011111111001111100000001122122121212221211112212222221121111222212211221121211222112111121211121111111111111111111", "positions_angstrom": [[3.497, 2.172, 6.428], [4.709, 10.22, 8.755], [0.591, 2.062, 8.79], [7.328, 2.523, 9.49], [2.102, 1.363, 6.438], [1.678, 7.81, 5.33], [1.071, 2.182, 10.333], [5.208, 2.319, 13.135], [9.574, 1.588, 8.446], [8.747, 0.632, 10.738], [6.677, 3.955, 9.905], [8.94, 5.442, 11.665], [5.204, 3.901, 10.664], [1.025, 2.388, 5.772], [9.637, 4.157, 6.521], [4.038, 8.484, 5.982], [7.383, 0.137, 8.397], [5.687, 0.768, 6.588], [5.216, 8.32, 10.626], [4.086, 4.725, 11.62], [9.124, 6.77, 10.793], [10.448, 8.305, 9.063], [4.934, 0.959, 9.782], [7.81, 4.552, 10.895], [1.365, 6.654, 7.711], [8.922, 6.267, 8.141], [1.085, 0.114, 11.681], [2.432, 7.968, 9.957], [2.509, 8.99, 6.088], [8.331, 6.49, 16.284], [2.26, 10.498, 5.563], [3.965, 1.165, 11.02], [4.19, 7.248, 8.359], [8.236, 1.189, 9.265], [9.948, 6.637, 5.795], [6.011, 10.142, 7.729], [7.526, 5.428, 6.101], [3.993, 7.465, 9.967], [5.747, 3.474, 6.503], [0.417, 2.704, 12.787], [4.978, 2.168, 7.042], [8.296, 5.54, 13.178], [10.459, 4.936, 11.785], [4.911, 2.234, 8.685], [9.001, 5.64, 6.65], [7.691, 8.408, 9.631], [5.216, 6.1, 6.463], [1.629, 1.094, 7.986], [1.041, 4.267, 12.812], [0.963, 3.523, 8.15], [6.621, 9.139, 10.703], [9.029, 7.453, 9.341], [8.596, 10.38, 12.222], [4.096, 1.207, 12.682], [7.182, 6.856, 17.342], [4.001, 6.136, 10.867], [7.341, 9.31, 12.138], [2.535, 4.33, 12.008], [6.573, 4.87, 8.556], [2.074, 9.091, 7.641], [2.609, 1.787, 12.883], [6.218, 0.259, 10.544], [0.989, 4.839, 14.295], [8.614, 0.872, 13.496], [1.318, 1.682, 11.877], [6.244, 4.941, 6.948], [4.938, 7.596, 6.99], [1.471, 7.997, 8.636], [6.199, 8.6, 7.263], [1.042, 6.544, 6.112], [1.518, 5.007, 5.828], [0.704, 3.779, 6.547], [1.276, 6.388, 18.453], [0.1, 1.509, 16.237], [6.372, 6.458, 21.855], [9.872, 3.935, 21.665], [9.599, 8.538, 19.53], [8.121, 5.343, 22.147], [8.117, 9.222, 23.601], [0.063, 7.304, 14.324], [6.372, 3.934, 21.663], [8.032, 4.971, 20.141], [2.871, 6.458, 21.856], [5.969, 2.826, 17.724], [4.621, 5.344, 22.147], [1.12, 0.095, 22.133], [8.124, 6.783, 23.667], [4.494, 2.806, 19.83], [9.87, 1.215, 21.847], [1.501, 0.109, 19.923], [8.125, 9.899, 20.183], [1.54, 8.969, 15.22], [4.849, 5.329, 20.046], [4.619, 9.223, 23.605], [4.621, 6.782, 23.67], [1.11, 5.012, 20.043], [6.368, 9.186, 21.651], [4.619, 3.969, 23.616], [9.871, 6.46, 21.845], [4.619, 1.527, 23.661], [9.872, 9.189, 21.649], [6.372, 7.933, 23.237], [4.583, 6.466, 18.376], [4.571, 0.039, 19.979], [2.871, 9.184, 21.651], [9.704, 4.301, 19.245], [6.347, 3.993, 19.485], [4.321, 10.041, 17.531], [2.719, 1.926, 18.08], [1.12, 5.343, 22.146], [9.872, 7.931, 23.232], [1.122, 3.969, 23.618], [1.12, 1.527, 23.664], [5.714, 7.374, 16.843], [2.871, 7.932, 23.238], [2.87, 1.21, 21.845], [0.115, 4.897, 17.369], [4.658, 1.404, 18.387], [9.871, 2.676, 23.245], [6.371, 2.676, 23.243], [9.85, 9.981, 18.272], [9.096, 1.976, 15.158], [8.12, 3.969, 23.619], [1.479, 8.649, 12.937], [2.869, 3.934, 21.662], [4.798, 8.046, 19.575], [2.932, 7.513, 17.978], [4.619, 0.094, 22.131], [1.116, 6.782, 23.667], [6.37, 1.21, 21.849], [0.716, 0.916, 18.116], [2.546, 3.482, 19.484], [8.12, 1.527, 23.665], [2.868, 9.154, 19.29], [0.609, 7.517, 16.826], [8.101, 2.862, 18.707], [1.17, 8.018, 19.716], [1.12, 9.222, 23.603], [10.137, 5.842, 15.617], [8.121, 0.097, 22.132], [6.698, 0.738, 18.423], [9.758, 6.523, 19.048], [6.372, 9.448, 19.402], [2.871, 2.676, 23.241], [2.959, 4.99, 18.239], [7.78, 1.761, 16.505], [0.991, 8.234, 14.172], [4.226, 10.051, 15.498], [8.956, 4.066, 14.907], [5.655, 3.582, 13.365], [6.542, 5.507, 18.096], [7.993, 4.489, 14.013], [0.544, 2.695, 19.2], [4.93, 4.702, 13.03], [0.638, 9.503, 12.316], [1.274, 8.707, 16.544], [9.802, 9.309, 12.391], [1.733, 9.652, 17.436], [7.255, 2.015, 17.797], [6.877, 3.706, 13.969], [4.056, 7.138, 14.488], [7.608, 8.018, 18.479], [4.371, 10.343, 13.468]]}, "structure_after_r2SCAN": {"cell_angstrom": [10.5, 10.5, 29.0], "elements": "O O Si O Si O O O O O Si Si O O O O O O O Si O O Si O O O O O Si O O O O Si O Si O Si O O Si O O O Si O O O Si O Si Si Si Si Si O O O O O O O O O Si Si Si Si O Si O Si Hf O O O Hf Hf O O O O O O Hf Hf O O O O O O O O O O O O O O O Hf Hf O O Hf Hf O O Hf Hf O O O Hf O O Hf Hf Hf O Hf O O O O O Hf O O Hf Hf O Hf O O O O Hf Hf O O Hf Hf O O B Hg O B O B O O B B O O B O Hg O O", "tags": "0001001101111000001110110011010100000101011001001011111111001111100000001122122121212221211112212222221121111222212211221121211222112111121211121111111111111111111", "positions_angstrom": [[3.497, 2.172, 6.428], [4.709, 10.22, 8.755], [0.591, 2.062, 8.79], [7.307, 2.477, 9.526], [2.102, 1.363, 6.438], [1.678, 7.81, 5.33], [1.11, 2.192, 10.312], [4.995, 2.505, 13.253], [9.574, 1.588, 8.446], [8.728, 0.476, 10.658], [6.746, 3.953, 9.882], [9.068, 5.396, 11.541], [5.332, 3.917, 10.702], [1.025, 2.388, 5.772], [9.637, 4.157, 6.521], [4.038, 8.484, 5.982], [7.383, 0.137, 8.397], [5.687, 0.768, 6.588], [5.211, 8.228, 10.637], [4.135, 4.685, 11.555], [9.213, 6.759, 10.751], [10.448, 8.305, 9.063], [4.974, 0.965, 9.773], [7.965, 4.507, 10.777], [1.365, 6.654, 7.711], [8.922, 6.267, 8.141], [0.943, 0.017, 11.406], [2.425, 7.965, 9.954], [2.509, 8.99, 6.088], [8.59, 6.412, 15.645], [2.26, 10.498, 5.563], [4.067, 1.401, 10.993], [4.19, 7.248, 8.359], [8.236, 1.189, 9.265], [9.948, 6.637, 5.795], [6.011, 10.142, 7.729], [7.526, 5.428, 6.101], [3.966, 7.431, 9.953], [5.747, 3.474, 6.503], [0.434, 2.568, 12.71], [4.978, 2.168, 7.042], [8.335, 5.514, 13.02], [10.55, 4.828, 11.707], [4.911, 2.234, 8.685], [9.001, 5.64, 6.65], [7.678, 8.358, 9.605], [5.216, 6.1, 6.463], [1.629, 1.094, 7.986], [1.162, 4.096, 12.65], [0.963, 3.523, 8.15], [6.597, 9.06, 10.672], [9.045, 7.453, 9.309], [8.694, 10.151, 12.088], [4.125, 1.26, 12.633], [7.531, 6.724, 16.812], [3.925, 6.068, 10.799], [7.361, 9.114, 12.119], [2.63, 4.077, 11.84], [6.573, 4.87, 8.556], [2.074, 9.091, 7.641], [2.536, 1.443, 12.857], [6.184, 0.168, 10.584], [1.294, 4.642, 14.121], [8.805, 0.66, 13.31], [1.305, 1.515, 11.788], [6.244, 4.941, 6.948], [4.938, 7.596, 6.99], [1.471, 7.997, 8.636], [6.199, 8.6, 7.263], [1.042, 6.544, 6.112], [1.518, 5.007, 5.828], [0.704, 3.779, 6.547], [1.6, 6.202, 18.001], [0.647, 1.404, 15.678], [6.743, 6.249, 21.312], [10.243, 3.726, 21.122], [10.012, 8.443, 19.013], [8.493, 5.134, 21.604], [8.489, 9.013, 23.058], [0.43, 7.116, 13.87], [6.743, 3.725, 21.12], [8.39, 4.826, 19.572], [3.243, 6.249, 21.314], [6.393, 2.672, 17.231], [4.992, 5.135, 21.604], [1.491, -0.114, 21.59], [8.496, 6.574, 23.124], [4.877, 2.608, 19.324], [10.242, 1.006, 21.304], [1.894, -0.113, 19.354], [8.515, 9.722, 19.618], [2.438, 8.266, 14.725], [5.188, 5.126, 19.476], [4.99, 9.014, 23.062], [4.993, 6.574, 23.127], [1.463, 4.796, 19.505], [6.74, 8.977, 21.109], [4.991, 3.76, 23.073], [10.243, 6.252, 21.302], [4.99, 1.318, 23.119], [10.243, 8.98, 21.107], [6.743, 7.724, 22.695], [4.879, 6.206, 17.858], [4.928, -0.17, 19.451], [3.243, 8.975, 21.108], [10.069, 3.998, 18.827], [6.734, 3.825, 18.988], [4.758, 9.808, 17.122], [3.134, 1.729, 17.539], [1.491, 5.134, 21.603], [10.243, 7.722, 22.689], [1.493, 3.76, 23.075], [1.492, 1.318, 23.121], [6.09, 7.176, 16.043], [3.243, 7.723, 22.695], [3.242, 1.001, 21.303], [0.366, 4.698, 16.953], [5.059, 1.26, 17.903], [10.242, 2.468, 22.702], [6.742, 2.467, 22.701], [10.257, 9.811, 17.667], [9.553, 1.832, 14.76], [8.491, 3.76, 23.077], [1.684, 8.611, 12.528], [3.241, 3.725, 21.119], [5.189, 7.813, 18.961], [3.278, 7.307, 17.406], [4.991, -0.115, 21.588], [1.488, 6.573, 23.124], [6.742, 1.002, 21.306], [1.153, 0.696, 17.56], [2.914, 3.267, 18.978], [8.492, 1.318, 23.123], [3.265, 8.951, 18.791], [0.955, 7.32, 16.347], [8.482, 2.631, 18.318], [1.566, 7.828, 19.212], [1.491, 9.013, 23.061], [10.468, 5.722, 15.266], [8.492, -0.112, 21.589], [7.07, 0.55, 17.919], [10.085, 6.457, 18.518], [6.726, 9.288, 18.928], [3.242, 2.467, 22.698], [3.292, 4.789, 17.715], [8.279, 1.612, 16.114], [1.473, 7.929, 13.717], [4.597, 9.989, 15.194], [9.162, 3.921, 14.496], [5.591, 3.721, 13.406], [6.854, 5.413, 17.522], [8.089, 4.392, 13.854], [0.946, 2.446, 18.68], [4.92, 4.858, 13.007], [0.674, 9.335, 12.026], [1.886, 8.341, 16.042], [9.862, 9.02, 12.163], [2.17, 9.442, 16.815], [7.663, 1.818, 17.372], [6.863, 3.812, 13.908], [6.467, 7.306, 14.074], [7.884, 7.912, 17.846], [4.668, 10.37, 13.209]]}, "run_times": ["melt and quench of 2 cells with the learned potential PET-MAD, 64 runs (163 atoms): 2,008 to 6,392 s each on 4 vCPUs (AMD EPYC, Intel Xeon).", "r²SCAN relaxation, 120 runs (163 atoms): 135 to 1,587 s each on 16 vCPUs (AMD EPYC, Intel Xeon).", "HSE06 single point, 3 runs (163 atoms): 745 to 1,022 s each on 16 vCPUs (Intel Xeon)."]}